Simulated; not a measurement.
{"formula": "KPtCl6", "space_group": "C2/c", "property": "magnetic ground state among collinear orders", "method": {"name": "r²SCAN+rVV10", "program": "dft", "known_error": "On oxides and halides that come out as metals without a U in our tests, it told rightly whether a magnet has a net moment or is an antiferromagnet in 25 of 44, and gave moments to 32 of 38 that have no magnetic order. Its competing phases and elements may have used any of our builds. Put on one zero, their energies agreed within 0.13 meV per atom in nine of ten, but about one magnetic run in fifty ended in another state."}, "notes": ["The moments are spins alone, and a site's is that within a sphere whose radius is about 0.4 of its atom's shortest bond.", "A label such as Cl1 counts that element's sites, in the structure's order.", "The values with spin–orbit coupling rest on a further run, with no atom moved and the spins started along c. All the others leave it out.", "Without a U, r²SCAN+rVV10 can turn an insulating oxide or halide with moments into a metal.", "r²SCAN+rVV10 can give a metal moments that are too large, or that the real one lacks, and can choose the wrong order."], "caution": "Some of these results are doubtful; see the notes after them.", "structure": {"cell": {"a": 11.043, "b": 5.985, "c": 11.705, "beta": 101}, "sites": [["K", "4e", 0, 0.0762, 0.25], ["Pt", "4c", 0.25, 0.25, 0], ["Cl", "8f", 0.0704, 0.4011, 0.8926], ["Cl", "8f", 0.1441, 0.0732, 0.5268], ["Cl", "8f", 0.2069, 0.4003, 0.1711]], "relaxed_in": "r²SCAN+rVV10", "starting_structure": "a calculated one from the Alexandria database"}, "values": {"magnetic_order": "ferromagnetic", "kind_of_order_is_decided_in_this_method": false, "net_moment_μB_per_formula_unit": 0.83, "magnetisation_T": 0.051, "site_moments_μB": {"Pt": 0.15, "Cl1": 0.1, "Cl2": 0.11, "Cl3": 0.05}, "spin_polarisation_at_fermi_level_percent": -43, "with_spin_orbit": {"net_spin_moment_μB_per_formula_unit": 0.62}, "without_it_on_the_same_k_points": {"net_spin_moment_μB_per_formula_unit": 0.74}, "list_of_orders": [{"order": "parallel spins", "energy_meV_per_magnetic_atom": 0}, {"order": "no moments", "energy_meV_per_magnetic_atom": 15.0}]}, "ground_state": {"method": "r²SCAN+rVV10", "program": "dft", "energy_above_hull_meV_per_atom": 64}, "notes_on_the_results": {"notes": ["By their coarse meshes of k-points, the list's energies can be several meV off.", "The polarisation is averaged over about 0.1 eV, and is negative since it favours the minority spin.", "The magnetic order is undecided, since a rougher run with opposed spins, which are slight within the atomic spheres, ended near or below parallel spins and wasn't followed up. The values are for the lowest of the other states.", "No state is clearly lower than this one, of those found from 15 collinear starts. The list's distances and energies, per Pt, are from rougher runs with fewer k-points, on the structure relaxed from parallel spins. With the two compared states relaxed and with the full k-points, the best other state lies 9.6 meV per Pt higher. One rougher run, whose opposed spins are slight within the atomic spheres, ended 3.4 meV per Pt above parallel spins, and isn't counted among the other states. So parallel spins may lead by less or not at all.", "It isn't a half-metal: the majority spin has a gap of 2.04 eV, but the Fermi level lies 0.09 eV below it."]}}